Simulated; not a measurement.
{"formula": "PtSn2Bi2Se2", "space_group": "C2/m", "property": "orbital make-up of the electronic states", "method": {"name": "r²SCAN+rVV10, with Löwdin's projections of the states", "program": "our DFT code", "known_error": "In our tests on 61 crystals, our DFT code and VASP agreed within 0.05 eV on a centre and 1 point on a share nine times in ten, but another choice of orbitals often changes a share by 10 to 60% of itself, and typically moves a centre by 0.1 eV, or by 0.3 for an early metal's d and 0.7 for a metal's p."}, "notes": ["Our DFT code projects the states on free atoms' orbitals, made orthogonal by Löwdin's method, and our own script averages over energy, so counts and shares are approximate.", "A shell's centre is the mean energy of the middle 80% of its filled states, over all its element's atoms, and its marks are the means around their 10% and 90% points. Its count includes its share of the bonds, so a formally empty shell has one too.", "Energies are from the Fermi level, and states are counted down to −12 eV, or −17 for Sn 5s, Sn 5p, Bi 6s, Bi 6p and Se 4p. A shell may have gaps between its marks, so its centre is a mean and needn't be a level. Weight in a distant band can pull a mark far out, and the centre too.", "Densities of states are of both spins, and are converged to about 5%, except beside narrow peaks and in dips. Those at the Fermi level are averaged over about 0.1 eV, so beside a steep edge they take in its tail.", "The rest of the states lies in shells that aren't named, such as most elements' outer s, or in no orbital, as between the atoms. Most metals' empty p shells aren't projected on, so their neighbours' counts and shares take in part of that weight.", "These states are calculated without spin–orbit coupling, which would split Bi 6p, Pt 5d, Se 4p and Sn 5p."], "values": {"filled_shells": {"Pt 5d": {"electrons_per_atom": 9.0, "centre_eV": -3.68, "lower_mark_eV": -5.1, "upper_mark_eV": -2.3}, "Sn 5s": {"electrons_per_atom": 1.6, "centre_eV": -6.81, "lower_mark_eV": -9.7, "upper_mark_eV": -1.8}, "Sn 5p": {"electrons_per_atom": 2.3, "centre_eV": null, "lower_mark_eV": null, "upper_mark_eV": -0.5}, "Bi 6s": {"electrons_per_atom": 1.9, "centre_eV": -10.85, "lower_mark_eV": -12.5, "upper_mark_eV": -5.1}, "Bi 6p": {"electrons_per_atom": 2.8, "centre_eV": -3.18, "lower_mark_eV": -6.7, "upper_mark_eV": -0.6}, "Se 4p": {"electrons_per_atom": 4.4, "centre_eV": -3.12, "lower_mark_eV": -6.1, "upper_mark_eV": -1.1}}, "states_at_the_fermi_level_per_eV_per_atom": 0.42, "mean_states_per_eV_per_atom_in_ranges_from_the_fermi_level": {"−1.5 to 0 eV": 0.43, "−0.3 to 0 eV": 0.49, "0 to 0.3 eV": 0.43, "0 to 1.5 eV": 0.32}, "shares_at_the_fermi_level_percent": {"Bi 6p": 32, "Sn 5p": 31, "Se 4p": 23, "Pt 5d": 5, "Bi 6s": 3, "Sn 5s": 2, "the rest": 5}, "states_at_the_fermi_level_per_eV_per_atom_of_its_element": {"Pt 5d": 0.14, "Sn 5s": 0.025, "Sn 5p": 0.46, "Bi 6s": 0.038, "Bi 6p": 0.47, "Se 4p": 0.33}}, "structure": {"cell": {"a": 12.469, "b": 4.005, "c": 9.196, "beta": 124.51}, "sites": [["Pt", "2a", 0, 0, 0], ["Sn", "4i", 0.257, 0, 0.1547], ["Bi", "4i", 0.4508, 0, 0.7642], ["Se", "4i", 0.1704, 0, 0.6041]], "relaxed_in": "r²SCAN+rVV10", "starting_structure": "a calculated one from the Alexandria database"}, "ground_state": {"method": "r²SCAN+rVV10", "program": "our DFT code", "energy_above_hull_meV_per_atom": 112, "magnetic_order": "none"}, "notes_on_the_results": {"notes": ["Part of Sn 5p lies far down, among the s bands, which pull its lower mark down to −10.4 eV, and can pull its centre too, which comes out at −3.56 eV, so neither is given as a value.", "Within 1.5 eV of the Fermi level the density of states, per eV and atom and averaged over about 0.1 eV, is highest (0.51) at −0.25 eV. Within 1.5 eV of the Fermi level it is lowest (0.15) at +0.85 eV.", "The remaining notes are on the crystal's structure and ground state.", "Spin–orbit coupling takes the ground state's density of states at the Fermi level from 0.42 to 0.56 per eV per atom."]}, "run_times": {"this_property": ["Our DFT code, r²SCAN+rVV10 single point with density of states (7 atoms, 10×10×10 k-mesh, 18×18×18 k-mesh for the density of states): 67 s on 16 vCPUs (AMD EPYC)."]}}